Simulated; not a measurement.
{"formula": "KZnF3", "space_group": "Pm-3m", "property": "the elastic constants, and the bulk, shear and Young's moduli", "method": {"name": "small strains, starting from the crystal as relaxed in optB88-vdW", "program": "VASP 6.6.1", "run_in": "optB88-vdW", "as_run": ["VASP strained the relaxed crystal, in optB88-vdW."], "in_general": "The cell is strained slightly along each independent direction, its atoms are relaxed, and the elastic constants are read from the stresses, in the ground state's own method and magnetic order. The moduli are Hill's means for a dense polycrystal at 0 K. They say how a perfect crystal gives at first, and nothing of when it yields or breaks. Our DFT code, VASP or ABINIT gives the forces and stresses, and our own scripts fit the constants to them. Outside our DFT code they also relax the atoms, and they correct VASP's stress for its cutoff."}, "notes": ["VASP strained the relaxed crystal, in optB88-vdW."], "values": {"bulk_modulus_in_GPa": 79, "shear_modulus_in_GPa": 37, "Young's_modulus_in_GPa": 96}, "structure": {"cell": {"a": 4.082}, "sites": [["K", "1a", 0, 0, 0], ["Zn", "1b", 0.5, 0.5, 0.5], ["F", "3c", 0, 0.5, 0.5]], "relaxed_in": "optB88-vdW", "starting_structure": "a measured one from the Crystallography Open Database"}, "notes_on_the_results": {"notes": ["Elastic constants in GPa (atoms relaxed under strains of about 1%): C₁₁ = 134, C₁₂ = 50.8, C₄₄ = 33.9.", "A polycrystal, by Hill's mean: bulk modulus 78.5 GPa, shear modulus 36.9 GPa, Young's modulus 95.6 GPa, Poisson's ratio 0.30."]}, "run_times": {"this_calculation": ["The learned potential PET-OMat, finite-difference Hessian to precondition DFT's relaxation, 2 runs (5 atoms): 1 s each on 4 vCPUs (AMD EPYC).", "VASP, optB88-vdW relaxation in a fixed cell for the elastic constants, 2 runs (5 atoms, 256 k-points, 1 step): 24 s each on 16 vCPUs (Intel Xeon).", "Together these used 13 vCPU-minutes."]}}